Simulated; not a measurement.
{"formula": "SbSBr", "space_group": "Pnma", "property": "Mössbauer parameters", "of": {"nucleus": "121Sb"}, "method": {"name": "r²SCAN+rVV10", "program": "dft", "known_error": "In our tests its isomer shifts missed 16 measured ones by 0.5 mm/s on average, and its quadrupole couplings missed 83 measured ones of various elements, three of them Sb's, by 10% in the median."}, "notes": ["The parameters are for atoms at rest. Velocities are for the γ ray of 37.13 keV. The coupling is eQVzz, for the ground level's tabulated quadrupole moment Q of −543 mb (Stone, IAEA, INDC(NDS)-0833, 2021).", "The isomer shift is against InSb, from the density at the nucleus by a straight line that is fitted to the measured shifts of 16 sites. In our tests that line put InSb itself at +0.47 mm/s, and not at zero. How well it ranks similar crystals hasn't been tested.", "Spin–orbit coupling is left out, which can move the gradients at and beside Sb. In our tests it moved some heavy elements' by next to nothing, and Bi's in Bi₂Se₃ by over half.", "The remaining notes are on the crystal's structure and ground state.", "The gap in r²SCAN+rVV10 is typically 20 to 30% too narrow, by our tests."], "values": {"sites": {"Sb": {"isomer_shift_mm_per_s": -6.85, "quadrupole_coupling_mm_per_s": 9.76, "Vzz_1e21_V_per_m2": -22.3, "asymmetry": 0.16, "Vzz_axis": "at 14° to its shortest bond (to S)"}}}, "structure": {"cell": {"a": 8.332, "b": 3.948, "c": 9.774}, "sites": [["Sb", "4c", 0.1199, 0.25, 0.1331], ["S", "4c", 0.339, 0.25, 0.4531], ["Br", "4c", 0.013, 0.25, 0.6762]], "relaxed_in": "r²SCAN+rVV10", "starting_structure": "a calculated one from the Materials Project"}, "ground_state": {"method": "r²SCAN+rVV10", "program": "dft", "energy_above_hull_meV_per_atom": 0, "magnetic_order": "none"}, "notes_on_the_results": {"notes": ["By Löwdin's projections, Sb's valence shell holds 1.90 s and 2.29 p electrons, of which the p orbital along the axis of Vzz holds 0.86 electrons, and the two across it 0.71 each on average. These counts move charge from anions to cations, so they compare only between sites with like neighbours, and to about 0.03 electron. In our tests an imbalance of under 0.2 electron followed the gradient poorly. In a few test crystals an s electron was worth about −19 mm/s of shift, and a p electron +1.", "The remaining notes are on the crystal's structure and ground state.", "The crystal's relaxation began in space group Pna2_1 with 12 atoms in the primitive cell, and ended within 0.03 Å of the higher symmetry of space group Pnma."]}, "run_times": {"this_property": ["r²SCAN+rVV10 single point with electric field gradients (12 atoms, 126 k-points): 26 s on 4 vCPUs (AMD EPYC).", "r²SCAN+rVV10 single point (12 atoms, 126 k-points): 29 s on 4 vCPUs (AMD EPYC).", "Together these used 3.7 vCPU-minutes."]}}